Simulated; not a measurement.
{"formula": "Cr2MoO8", "space_group": "Cmm2", "property": "effective masses", "method": {"name": "r²SCAN+U+rVV10 without spin–orbit coupling or phonons, as the bare bands' conductivity masses, averaged over each edge's carriers at 300 K", "program": "The DFT code and BoltzTraP2 26.3.1"}, "notes": ["The layers lie in the ab plane.", "A carrier's mass is the harmonic mean over directions.", "The distance to the next band is the least at one k-point, among the states within 0.1 eV of the edge.", "The moments are held in their order, which a real crystal may have lost at 300 K. Another order, even of nearly the same energy, can halve or double a heavy mass.", "Values are capped at 50 mₑ. A heavier mass is only rough, and the interpolation's noise can make it far too light.", "These masses can depend strongly on the U, and with the same U two codes differed by a quarter in one of our tests. Real carriers in such a crystal may hop as small polarons, which are left out.", "The remaining notes are on the crystal's structure and ground state.", "In our tests on oxides, the gap in r²SCAN with a U missed measured ones by 0.5 eV on average, and was about as often too wide as too narrow.", "r²SCAN+U+rVV10 can choose the wrong magnetic order, or give one to a crystal that really has none."], "caution": "Some of these results are doubtful; see the notes after them.", "values": {"electron_mass_mₑ": 1.5, "electron_masses_by_direction_mₑ": {"along a": 0.57, "along c": 3.8, "along b": "over 50"}, "electron_mass_within_layers_mₑ": 1.1, "electron_density_of_states_mass_mₑ": 3.4, "effective_density_of_conduction_states_at_300_K_per_cm3": 1.6e+20, "distance_to_the_next_conduction_band_of_its_spin_eV": 0.08, "hole_mass_mₑ": 11, "hole_masses_by_direction_mₑ": {"along a": 4.4, "along c": 26, "along b": "over 50"}, "hole_mass_within_layers_mₑ": 8.8, "hole_density_of_states_mass_mₑ": 17, "effective_density_of_valence_states_at_300_K_per_cm3": 1.7e+21, "distance_to_the_next_valence_band_of_its_spin_eV": 0.0}, "structure": {"cell": {"a": 3.636, "b": 18.58, "c": 4.253}, "sites": [["Cr", "4e", 0, 0.1899, 0], ["Mo", "2a", 0, 0, 0.0661], ["O", "2a", 0, 0, 0.6685], ["O", "2b", 0, 0.5, 0.1741], ["O", "4e", 0, 0.101, 0.137], ["O", "4e", 0, 0.1872, 0.6364], ["O", "4e", 0, 0.2908, 0.0957]], "relaxed_in": "r²SCAN+U+rVV10 (U = 1 eV on Cr and 2.7 eV on Mo)", "starting_structure": "a calculated one from the Alexandria database"}, "ground_state": {"method": "r²SCAN+U+rVV10", "program": "dft", "energy_above_hull_meV_per_atom": 122, "magnetic_order": "antiferromagnetic"}, "notes_on_the_results": {"notes": ["Electrons: 0.57 mₑ along a, 3.83 along c and over 56000 along b, with a harmonic mean of 1.50. Within the layers the mass runs from 0.57 mₑ along a to over 56000 along b, with a harmonic mean of 1.15, or 1.14 with the heavier counted as 50. Their density-of-states mass, with all bands and valleys, is 3.40 mₑ. At the edge's own wavevector, the next band of its spin lies 0.16 eV higher. Among the states within 0.1 eV of the edge, that vertical distance falls to about 0.08 eV.", "Holes: 4.43 mₑ along a, 26.0 along c and 360 along b, with a harmonic mean of 11.2. Within the layers the mass runs from 4.43 mₑ along a to 360 along b, with a harmonic mean of 8.76, or 8.15 with the heavier counted as 50. Their density-of-states mass, with all bands and valleys, is 16.7 mₑ. At the edge's own wavevector, the next band of its spin lies 0.05 eV lower. Among the states within 0.1 eV of the edge, that vertical distance falls to zero.", "The gap of these bands, 1.21 eV, is well under HSE06's, 2.57, but HSE06 can overstate the gaps of such compounds, so either may be the nearer.", "The magnetic cell is twice as large as the crystal's primitive cell. That folds the bands, so the next band can be the same one, brought from another wavevector.", "The remaining notes are on the crystal's structure and ground state.", "Another structure of this formula, one from Alexandria in space group Cm, lies 25 meV per atom below the crystal."], "on_the_method": {"known_error": "We have no test on magnets or on bands as narrow as its holes', whose masses depend strongly on the functional and the U, and whose real carriers often hop as small polarons."}}, "run_times": {"this_property": ["r²SCAN+U+rVV10 single point with band energies, 6 runs (22 atoms, 120 k-points, spin-polarised): from 23 s (bands at 2 k-points) to 2.8 min (bands at 320 k-points) on 16 vCPUs, summing to 8.3 min.", "BoltzTraP2, band interpolation and Boltzmann transport (22 atoms, 10 bands, 537 irreducible k-points): 6 s on 4 vCPUs (AMD EPYC).", "Together these used 2.2 vCPU-hours."]}}